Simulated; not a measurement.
{"formula": "BaTiO3", "space_group": "Pm-3m", "property": "Raman spectrum", "method": {"name": "harmonic modes at Γ, from force constants and Born charges by perturbation theory in r²SCAN", "program": "The DFT code, with our own scripts for the modes and their symmetries", "known_error": "In our tests on 40 insulators, half of 110 measured Raman lines were met within 1.4%, and nine in ten within 7%; none of those crystals had an imaginary mode at Γ."}, "notes": ["The remaining notes are on the crystal's structure and ground state.", "A measured crystal that otherwise matches it is reported with a distortion to a lower symmetry, which the calculated one lacks.", "The crystal lies 9 meV per atom above another structure of this formula, a measured one (COD 9016624) in space group R3m.", "A real form can lie above another if it is made at high pressure or temperature. DFT can also misrank two forms, as r²SCAN puts rutile above anatase, and hcp Co above bcc.", "The gap in r²SCAN is typically 20 to 30% too narrow, by our tests."], "caution": "Some of these results are doubtful; see the notes after them.", "structure": {"cell": {"a": 3.994}, "sites": [["Ba", "1a", 0, 0, 0], ["Ti", "1b", 0.5, 0.5, 0.5], ["O", "3c", 0, 0.5, 0.5]], "relaxed_in": "r²SCAN", "starting_structure": "a calculated one from the Materials Project"}, "values": {"lines_allowed_by_symmetry": 0, "strongest_line_cm-1": null, "strongest_line_percent_of_area": null, "strongest_line_efficiency_1e-9_per_cm_per_sr": null, "total_efficiency_1e-9_per_cm_per_sr": null, "lines": [], "optical_modes_by_where_symmetry_allows_them": {"infrared": "3T1u", "neither Raman nor infrared": "T2u"}, "mean_electronic_permittivity": 6.04}, "measured": ["The measured highest Raman-active phonon that isn't an LO mode is 515 cm⁻¹, by Raman scattering, on a single crystal, for the crystal whose published structure has space group P4mm (Zhang et al., arXiv:2511.14974, 2025).", "A measured frequency includes anharmonicity, which a harmonic one leaves out, and a mode that the measurement doesn't see can lie higher.", "Measured on BaTiO3 (P4mm): electronic permittivity 5.8 (square of refractive index).", "Measured on BaTiO3 (P4mm): electronic permittivity 5.76 (approximate, square of visible refractive index 2.4).", "Measured on BaTiO3 (P4mm): electronic permittivity 5.4."], "ground_state": {"method": "r²SCAN", "program": "dft", "energy_above_hull_meV_per_atom": 9, "magnetic_order": "none"}, "notes_on_the_results": {"notes": ["There is no first-order Raman line. Weaker scattering by pairs of phonons isn't calculated.", "No strongest line or area counts as a value, since the structure is unstable as calculated.", "An imaginary frequency means that in r²SCAN the crystal would distort along that vibration. Moving the atoms along the vibration at 226i cm⁻¹ would lower the space group to P4mm, R3m or Amm2, or further, depending on how its components are combined.", "An imaginary mode, T1u at 226i cm⁻¹, isn't Raman-active, and so isn't among the lines.", "Its harmonic spectrum, by frozen waves, has a mode of 226i cm⁻¹ at Γ, so the crystal may distort at 0 K, and all of this is for the undistorted structure."]}, "run_times": {"this_property": ["r²SCAN DFPT Γ-point phonons, permittivity and Born charges with their ground state (5 atoms, 256 k-points, 256-point k-mesh for the field's response in a reduced basis): 63 s on 4 vCPUs (Intel Xeon)."]}}